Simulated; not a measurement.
{"formula": "NaOH·H2O", "space_group": "Pbca", "property": "lattice thermal conductivity", "of": {"temperature_K": 600}, "method": {"name": "the phonons' Boltzmann equation with three-phonon, four-phonon and isotope scattering, and wave-like tunnelling between branches, on forces from r²SCAN+rVV10", "program": "The DFT code, phono3py 4.13 and FourPhonon 1.3, with our own scripts for the force constants", "known_error": "In our tests near 300 K, some in PBEsol, crystals that were too anharmonic for this method or had imaginary modes came out at 0.3 to 4 times the measured value."}, "notes": ["The crystal is taken as perfectly ordered, and any mixing of its elements on one kind of site, as in a solid solution, would usually lower the conductivity, and greatly if their masses differ widely.", "An element's sites are numbered in the order in which the structure lists them.", "Wavevectors q are in the reciprocal axes of the conventional cell.", "The remaining notes are on the crystal's structure and ground state.", "The gap in r²SCAN+rVV10 is typically 20 to 30% too narrow, by our tests."], "caution": "Some of these results are doubtful; see the notes after them.", "values": {"conductivity_W_per_m_K": null}, "structure": {"cell": {"a": 5.877, "b": 11.24, "c": 6.185}, "sites": [["Na", "8c", 0.2166, 0.0541, 0.1383], ["O", "8c", 0.0397, 0.6123, 0.8663], ["O", "8c", 0.1347, 0.6322, 0.4567], ["H", "8c", 0.049, 0.6337, 0.7089], ["H", "8c", 0.1154, 0.131, 0.5733], ["H", "8c", 0.1184, 0.7161, 0.4237]], "relaxed_in": "r²SCAN+rVV10", "starting_structure": "a calculated one from the Materials Project"}, "ground_state": {"method": "r²SCAN+rVV10", "program": "dft", "energy_above_hull_meV_per_atom": 0, "magnetic_order": "none"}, "notes_on_the_results": {"notes": ["The conductivity isn't settled, since in displacements as large as thermal motion's at 600 K the cubic forces are 34.4% of the harmonic ones, and we trust force constants of the lattice at rest only up to 30%. The fitted force constants give no imaginary phonon.", "Its phonons' widths are on average 37.6% of their frequencies, counting none as over 100%, where we trust this perturbation theory only up to 8%. Without four-phonon scattering, whose calculated rates are unsure once they are so high, the mean width would be 8.7%. Much of the heat would pass by tunnelling between modes, which this method overestimates in a crystal of weakly bound layers, chains or molecules. The solution itself came to 2.55 W/(m K), as a mean over directions. That and the figures below may be far off, and count as no values. In our tests, crystals that were too anharmonic mostly came out at 0.4 to 0.9 times their measured conductivities, but CuI at 4 times. The force constants were fitted to the forces in 36 randomly displaced supercells, with Born charges found by perturbation theory with r²SCAN.", "By direction, the solution came to 2.22 W/(m K) along a, 2.60 along b and 2.81 along c. The lowest isn't settled, since much of it is tunnelling between modes, which this method overestimates across weakly bound layers or chains.", "The heat capacity is 3.42 MJ/(m³ K). In displacements as large as classical thermal motion's, the cubic forces are 34% of the harmonic ones. The strongest bonds set that figure, which says little of a loosely held atom. Over all the modes, most of which carry little heat, the phonons' widths are on average 37.6% of their frequencies, and would be 8.7% without four-phonon scattering. Four-phonon collisions make 39% of the scattering of those that carry the heat.", "Half of the heat is carried by phonons below 55 cm⁻¹, and nine tenths below 176, in a spectrum that reaches 3692 and whose widest gap runs from 1615 to 2815. Half is carried by free paths of over 3.1 nm, in modes that hold 0.64% of the heat capacity. Half is carried by phonons that are faster than 3.0 km/s, and half by those that live longer than 0.88 ps. These medians follow whichever modes still carry the heat, so more scattering can raise them.", "By frequency, in steps of 50 cm⁻¹ from zero, the shares of the heat are 40, 45, 4, 2, 2, 1 and 2%, with 4% above 350. By branch, counted from the lowest at each wavevector, the first 6 carry 20, 26, 10, 11, 17 and 1%, and the other 138 together 15%.", "These are the 8 modes with the largest shares of the heat on this mesh of 105 wavevectors, each with its number of equivalent wavevectors, its frequency, speed and lifetime, and their joint share: branch 2 at q = (0, 0, 1/5), ×2, 37 cm⁻¹, 3.3 km/s, 3.4 ps, 4.2%; branch 5 at q = (1/7, 1/3, 1/5), ×8, 83 cm⁻¹, 4.7 km/s, 0.54 ps, 3.7%; branch 1 at q = (1/7, 1/3, 0), ×4, 34 cm⁻¹, 3.0 km/s, 2.3 ps, 3.6%; branch 2 at q = (1/7, 0, 0), ×2, 28 cm⁻¹, 3.4 km/s, 4.1 ps, 3.4%; branch 1 at q = (0, 1/3, 1/5), ×4, 43 cm⁻¹, 3.2 km/s, 1.8 ps, 3.2%; branch 5 at q = (0, 1/3, 1/5), ×4, 71 cm⁻¹, 5.0 km/s, 0.70 ps, 3.2%; branch 5 at q = (0, 1/3, 0), ×2, 49 cm⁻¹, 4.8 km/s, 1.3 ps, 3.1%; branch 2 at q = (1/7, 1/3, 1/5), ×8, 51 cm⁻¹, 3.3 km/s, 0.90 ps, 3.1%. The modes nearest Γ also stand for the longer waves that the mesh misses, so their shares, and those of the lowest frequencies, depend on the mesh. The four-phonon rates are sampled at random, so the lifetime and share of a mode that is scattered mostly that way can be far off.", "It would be 14% higher without four-phonon scattering, the same with one isotope of each element, and the same by relaxation times, which treat every collision as resisting the flow. Tunnelling between modes gives 86% of it, or 2.2 W/(m K), which is left out of the shares of the heat above. Our own correction for the longest sound waves, which phono3py's mesh samples poorly, gives 3% of the conductivity. In grains of 100 nm, whose walls scatter every phonon, it is 2.53 W/(m K), or 99% as much. That includes 2.2 W/(m K) of tunnelling, which was calculated again with the walls' scattering added to the modes' widths. Of the heat in those grains, tunnelling aside, half is carried below 55 cm⁻¹ and nine tenths below 183, and the lowest three branches carry 56%. Tunnelling isn't calculated again for the mean values without four-phonon scattering and with one isotope of each element, but is held at 2.2 W/(m K).", "By the fitted force constants, the lowest optical mode at Γ is 42 cm⁻¹, moving the atoms mostly along c, with 52% of its kinetic energy on O (28% on O2 and 24% on O1) and 44% on Na; and the lowest mode of the waves that double the cell, at q = (0, 1/2, 0), is 27 cm⁻¹, moving the atoms mostly along c, with 54% of its kinetic energy on O (28% on O2 and 26% on O1) and 41% on Na. Under 40 cm⁻¹ the fit can be off by tens of cm⁻¹, and can hide a weak instability. A mode can be low because its atoms are heavy, so these shares needn't show which atom is held most loosely.", "At 600 K its phonons are strongly damped. Heat then also shifts their frequencies, which is left out, and can change the value by a third or more. The widths and the four-phonon share may be too high, and the conductivity too low, since the crystal has stiff bonds, with phonons up to 3692 cm⁻¹, and where such bonds swing, as in a molecular ion, this method can overstate four-phonon scattering. Hydrogen's zero-point motion is large, and its effect on the force constants is left out. In our test, r²SCAN gave LiH 1.5 times its measured conductivity, and NaH 3 times a pressed pellet's.", "A separate calculation of its harmonic spectrum, by frozen waves, found no imaginary mode at its own wavevectors."]}, "run_times": {"this_property": ["Drawing of randomly displaced supercells: 5 s on 4 vCPUs (Intel Xeon).", "r²SCAN+rVV10 single point, 40 runs: from 6 s (192 atoms, 2 k-points) to 32 s (240 atoms, 6 k-points) on 16 vCPUs, summing to 9.3 min.", "r²SCAN DFPT permittivity and Born charges with their ground state (48 atoms, 24 k-points, further k-points of its own for the field's response): 27 s on 16 vCPUs (AMD EPYC).", "phono3py and FourPhonon, phonon Boltzmann transport with three-phonon scattering and randomly sampled four-phonon processes, after a fit of force constants to given forces (48 atoms, 105 three-phonon q-points): 13 min on 16 vCPUs (AMD EPYC).", "Together these used 6.0 vCPU-hours."]}}